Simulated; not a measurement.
{"formula": "C7H13N3O3", "space_group": "P2_1", "property": "band gap", "method": {"name": "HSE06, without phonons or spin–orbit coupling, but for the values that name the coupling", "program": "dft", "known_error": "In our tests on crystals of molecules or rare-gas atoms, HSE06's gap was 2 to 4.6 eV narrower than our G₀W₀'s and 3.8 narrower than one measured band gap, though 0.3 above one edge of absorption."}, "notes": ["HSE06's band edges were sought on its k-mesh, at points where the ground state's bands lie at or near their edges, and where its own levels pointed to a narrower gap. So a place that symmetry doesn't fix is usually taken from those bands, and is only rough.", "Coordinates of k are in the reciprocal axes of the conventional cell."], "structure": {"cell": {"a": 7.976, "b": 6.527, "c": 8.411, "beta": 97.59}, "sites": [["C", "2a", 0.0519, 0, 0.2853], ["C", "2a", 0.0646, 0.5355, 0.4623], ["C", "2a", 0.137, 0.4557, 0.9672], ["C", "2a", 0.1748, 0.9467, 0.0428], ["C", "2a", 0.2548, 0.491, 0.7142], ["C", "2a", 0.2751, 0.4655, 0.88], ["C", "2a", 0.4424, 0.9949, 0.704], ["H", "2a", 0.0623, 0.0927, 0.5742], ["H", "2a", 0.0794, 0.3893, 0.403], ["H", "2a", 0.1323, 0.911, 0.9179], ["H", "2a", 0.1576, 0.643, 0.4278], ["H", "2a", 0.2466, 0.0892, 0.0516], ["H", "2a", 0.2538, 0.8238, 0.0992], ["H", "2a", 0.3187, 0.3633, 0.2463], ["H", "2a", 0.3375, -0.0103, 0.6071], ["H", "2a", 0.3897, 0.3868, 0.4432], ["H", "2a", 0.3991, 0.9516, 0.8167], ["H", "2a", 0.4018, 0.4535, 0.9431], ["H", "2a", 0.5056, 0.6495, 0.2865], ["H", "2a", 0.5296, 0.7015, 0.6632], ["O", "2a", 0.1461, 0.4362, 0.1162], ["O", "2a", 0.1963, 0.0161, 0.3568], ["O", "2a", 0.374, 0.4983, 0.6292], ["N", "2a", 0.0244, 0.9677, 0.1225], ["N", "2a", 0.0892, 0.5117, 0.6362], ["N", "2a", 0.4252, 0.35, 0.3322]], "relaxed_in": "r²SCAN+rVV10", "starting_structure": "a measured one from the Crystallography Open Database"}, "values": {"band_gap_eV": 5.21, "gap_type": "direct", "valence_top_at": "near k = (0.13, 0, 0.2)", "conduction_bottom_at": "near k = (0.13, 0, 0.2)", "least_direct_gap_eV": 5.21, "band_gap_with_spin_orbit_eV": 5.21}, "ground_state": {"method": "r²SCAN+rVV10", "program": "dft", "energy_above_hull_meV_per_atom": 120, "band_gap_eV": 4.37, "magnetic_order": "none"}, "notes_on_the_results": {"notes": ["The valence bands are as high at the zone-boundary point k = (0, 0, 0.5), to within 0.01 eV.", "The conduction bands are as low at Γ, to within 0.01 eV.", "Spin–orbit coupling doesn't change the gap in r²SCAN on this structure, and so is taken not to change HSE06's.", "The remaining notes are on the crystal's structure and ground state.", "Its volume ends 7% smaller and its cell's b ends 6% shorter than in the measured structure from which it began. The calculation leaves out thermal and zero-point expansion."]}, "run_times": {"this_property": ["HSE06 single point with band energies (52 atoms, 18 k-points, bands at 7 k-points): 28 s on 16 vCPUs (AMD EPYC).", "r²SCAN single point, 2 runs (52 atoms): 7 s (24 k-points) and 18 s (90 k-points) on 16 vCPUs (AMD EPYC).", "r²SCAN single point with band energies, 2 runs (52 atoms, 24 k-points): 16 s (bands at 35 k-points) and 29 s (bands at 74 k-points) on 16 vCPUs (AMD EPYC).", "r²SCAN+SOC single point with band energies (52 atoms, 24 k-points, with a search for the band edges over many further k-points): 98 s on 16 vCPUs (Intel Xeon).", "Together these used 52 vCPU-minutes.", "Of these, the runs added for a study of the band edges with spin–orbit coupling (methods run: r²SCAN, r²SCAN+SOC) used 45 vCPU-minutes.", "A calculation may also rest on runs that weren't added for it."]}}